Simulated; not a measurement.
{"formula": "AgGaS2", "space_group": "Pna2_1", "property": "Raman spectrum", "method": {"name": "harmonic modes at Γ, from force constants, Born charges and Raman tensors by perturbation theory in r²SCAN, with Placzek's formula for a powder's areas at 532 nm and 300 K, off resonance", "program": "The DFT code, with our own scripts for the modes, their symmetries and their areas", "known_error": "In our tests on 40 insulators, half of 110 measured Raman lines were met within 1.4%, and nine in ten within 7%; the line of largest area was the one that is measured strongest in 8 of 10 crystals (whose spectra we took from memory), and no efficiency was set against a measured one."}, "notes": ["Strongest means of largest area. Widths aren't calculated, and a narrow line may stand taller.", "Only a few kinds of bond are examined in naming a mode's motion, so it may also stretch others.", "The remaining notes are on the crystal's structure and ground state.", "r²SCAN puts Cu's and Ag's filled d levels too high, so such a compound's gap is typically 0.6 to 1.1 eV too narrow, and can close."], "caution": "Some of these results are doubtful; see the notes after them.", "values": {"lines_allowed_by_symmetry": 45, "strongest_line_cm-1": 284, "strongest_line_percent_of_area": 58, "strongest_line_efficiency_1e-9_per_cm_per_sr": 1900, "total_efficiency_1e-9_per_cm_per_sr": 3300, "lines": [{"frequency_cm-1": 36, "symmetry": "A2", "area_percent_of_strongest": null, "kinetic_energy_and_motion": "Ag 84%"}, {"frequency_cm-1": 38, "symmetry": "A1", "area_percent_of_strongest": null, "kinetic_energy_and_motion": "Ag 80%"}, {"frequency_cm-1": 38, "symmetry": "B1", "area_percent_of_strongest": null, "kinetic_energy_and_motion": "Ag 77%"}, {"frequency_cm-1": 43, "symmetry": "A1", "area_percent_of_strongest": null, "kinetic_energy_and_motion": "Ag 87%"}, {"frequency_cm-1": 48, "symmetry": "B2", "area_percent_of_strongest": null, "kinetic_energy_and_motion": "Ag 85%"}, {"frequency_cm-1": 56, "symmetry": "A2", "area_percent_of_strongest": "<1", "kinetic_energy_and_motion": "Ag 76%"}, {"frequency_cm-1": 61, "symmetry": "B1", "area_percent_of_strongest": "<1", "kinetic_energy_and_motion": "Ag 80%"}, {"frequency_cm-1": 61, "symmetry": "A2", "area_percent_of_strongest": "<1", "kinetic_energy_and_motion": "Ag 89%"}, {"frequency_cm-1": 63, "symmetry": "B2", "area_percent_of_strongest": "<1", "kinetic_energy_and_motion": "Ag 89%"}, {"frequency_cm-1": 76, "symmetry": "B1", "area_percent_of_strongest": 2, "kinetic_energy_and_motion": "Ag 47%, Ga 41%"}, {"frequency_cm-1": 86, "symmetry": "A1", "area_percent_of_strongest": 3, "kinetic_energy_and_motion": "Ga 63%, Ag 19%, S 18%"}, {"frequency_cm-1": 92, "symmetry": "B2", "area_percent_of_strongest": "<1", "kinetic_energy_and_motion": "Ag 48%, Ga 39%"}, {"frequency_cm-1": 100, "symmetry": "A2", "area_percent_of_strongest": "<1", "kinetic_energy_and_motion": "Ga 75%, S 21%"}, {"frequency_cm-1": 100, "symmetry": "A1", "area_percent_of_strongest": 2, "kinetic_energy_and_motion": "Ga 53%, Ag 31%, S 16%"}, {"frequency_cm-1": 128, "symmetry": "B1", "area_percent_of_strongest": "<1", "kinetic_energy_and_motion": "Ga 54%, S 23%, Ag 23%"}, {"frequency_cm-1": 130, "symmetry": "A2", "area_percent_of_strongest": 2, "kinetic_energy_and_motion": "Ga 50%, Ag 27%, S 23%"}, {"frequency_cm-1": 153, "symmetry": "B2", "area_percent_of_strongest": 2, "kinetic_energy_and_motion": "Ga 66%, S 22%"}, {"frequency_cm-1": 158, "symmetry": "A1", "area_percent_of_strongest": 2, "kinetic_energy_and_motion": "Ga 61%, S 22%, Ag 17%"}, {"frequency_cm-1": 172, "symmetry": "B2", "area_percent_of_strongest": 1, "kinetic_energy_and_motion": "Ga 68%, S 22%"}, {"frequency_cm-1": 173, "symmetry": "B1", "area_percent_of_strongest": "<1", "kinetic_energy_and_motion": "Ga 61%, S 25%"}, {"frequency_cm-1": 175, "symmetry": "A2", "area_percent_of_strongest": 1, "kinetic_energy_and_motion": "Ga 73%, S 25%"}, {"frequency_cm-1": 201, "symmetry": "A1", "area_percent_of_strongest": 13, "kinetic_energy_and_motion": "S 87%"}, {"frequency_cm-1": 202, "symmetry": "B1", "area_percent_of_strongest": 5, "kinetic_energy_and_motion": "S 81%"}, {"frequency_cm-1": 209, "symmetry": "A2", "area_percent_of_strongest": 9, "kinetic_energy_and_motion": "S 88%"}, {"frequency_cm-1": 220, "symmetry": "A1", "area_percent_of_strongest": 13, "kinetic_energy_and_motion": "S 84%"}, {"frequency_cm-1": 228, "symmetry": "B1", "area_percent_of_strongest": 3, "kinetic_energy_and_motion": "S 91%"}, {"frequency_cm-1": 228, "symmetry": "B2", "area_percent_of_strongest": "<1", "kinetic_energy_and_motion": "S 91%"}, {"frequency_cm-1": 234, "symmetry": "B2", "area_percent_of_strongest": 3, "kinetic_energy_and_motion": "S 89%"}, {"frequency_cm-1": 237, "symmetry": "A2", "area_percent_of_strongest": "<1", "kinetic_energy_and_motion": "S 91%"}, {"frequency_cm-1": 281, "symmetry": "A2", "area_percent_of_strongest": "<1", "kinetic_energy_and_motion": "S 84%; stretches Ga–S"}, {"frequency_cm-1": 284, "symmetry": "A1", "area_percent_of_strongest": 100, "kinetic_energy_and_motion": "S 99%"}, {"frequency_cm-1": 297, "symmetry": "B1", "area_percent_of_strongest": "<1", "kinetic_energy_and_motion": "S 79%, Ga 21%; stretches Ga–S"}, {"frequency_cm-1": 306, "symmetry": "A1", "area_percent_of_strongest": 2, "kinetic_energy_and_motion": "S 63%, Ga 36%; stretches Ga–S"}, {"frequency_cm-1": 318, "symmetry": "B2", "area_percent_of_strongest": "<1", "kinetic_energy_and_motion": "S 65%, Ga 35%; stretches Ga–S"}, {"frequency_cm-1": 324, "symmetry": "B2", "area_percent_of_strongest": "<1", "kinetic_energy_and_motion": "S 73%, Ga 27%; stretches Ga–S"}, {"frequency_cm-1": 332, "symmetry": "A2", "area_percent_of_strongest": 2, "kinetic_energy_and_motion": "S 70%, Ga 29%; stretches Ga–S"}, {"frequency_cm-1": 335, "symmetry": "B1", "area_percent_of_strongest": "<1", "kinetic_energy_and_motion": "S 73%, Ga 27%; stretches Ga–S"}, {"frequency_cm-1": 348, "symmetry": "A1", "area_percent_of_strongest": 1, "kinetic_energy_and_motion": "S 80%, Ga 20%; stretches Ga–S"}, {"frequency_cm-1": 355, "symmetry": "B1", "area_percent_of_strongest": "<1", "kinetic_energy_and_motion": "S 82%, Ga 18%; stretches Ga–S"}, {"frequency_cm-1": 358, "symmetry": "B2", "area_percent_of_strongest": "<1", "kinetic_energy_and_motion": "S 86%; stretches Ga–S"}, {"frequency_cm-1": 361, "symmetry": "A2", "area_percent_of_strongest": "<1", "kinetic_energy_and_motion": "S 81%, Ga 19%; stretches Ga–S"}, {"frequency_cm-1": 362, "symmetry": "B2", "area_percent_of_strongest": "<1", "kinetic_energy_and_motion": "S 98%; stretches Ga–S"}, {"frequency_cm-1": 365, "symmetry": "A2", "area_percent_of_strongest": "<1", "kinetic_energy_and_motion": "S 85%, Ga 15%; stretches Ga–S"}, {"frequency_cm-1": 370, "symmetry": "A1", "area_percent_of_strongest": "<1", "kinetic_energy_and_motion": "S 82%, Ga 17%; stretches Ga–S"}, {"frequency_cm-1": 373, "symmetry": "B1", "area_percent_of_strongest": "<1", "kinetic_energy_and_motion": "S 85%, Ga 15%; stretches Ga–S"}], "optical_modes_by_where_symmetry_allows_them": {"Raman": "12A2", "Raman and infrared": "11A1 + 11B1 + 11B2"}, "mean_electronic_permittivity": 6.13}, "measured": ["Measured on AgGaS2 (I-42d): electronic permittivity 5.7 (optical reflectivity).", "Measured on AgGaS2 (chalcopyrite, I-42d): electronic permittivity 5.7."], "structure": {"cell": {"a": 6.631, "b": 8.043, "c": 6.478}, "sites": [["Ag", "4a", 0.0856, 0.1263, 0], ["Ga", "4a", 0.0689, 0.6261, 0.008], ["S", "4a", 0.0589, 0.6083, 0.6545], ["S", "4a", 0.1001, 0.1404, 0.6097]], "relaxed_in": "r²SCAN", "starting_structure": "a guess, made by putting other elements into another crystal's structure, and relaxing or resizing it with learned potentials"}, "ground_state": {"method": "r²SCAN", "program": "dft", "energy_above_hull_meV_per_atom": 0, "magnetic_order": "none"}, "notes_on_the_results": {"notes": ["Its lines under 50 cm⁻¹ aren't counted among the strongest, in the shares or in the efficiencies. They lie close to the laser's own line, and their areas go nearly as the inverse square of an unsure frequency. As calculated, and in percent of the strongest line above 50 cm⁻¹, those areas are 4 at 36, 4 at 38, under 1 at 38, 4 at 43 and under 1 at 48 cm⁻¹.", "In the vibration at 284 cm⁻¹, with the largest move of an atom taken as 0.1 Å, the first-order changes of length include +0.03 to +0.06 Å for Ga–S (2.27 to 2.30 Å long, and changing most at 2.30) and −0.08 to −0.05 Å for Ag–S (2.53 to 2.57 Å long, and changing most at 2.55).", "For the three strongest lines above 50 cm⁻¹, the sites with at least 15% of the kinetic energy are: S1 (61%) and S2 (38%) in the A1 line at 284 cm⁻¹; S2 (80%) in the A1 line at 220 cm⁻¹; S1 (84%) in the A1 line at 201 cm⁻¹. An element's sites are numbered in the structure's order.", "With a least direct gap of only 1.71 eV in r²SCAN, the Raman strengths are rough, and in our test a gap of 1.2 eV gave ZnO the wrong strongest line. They grow fast as a gap narrows, so any error in the gap shows in them, and a laser of 2.33 eV that is near the real gap, or above it, gives other strengths, by resonance.", "Polar modes are given at their transverse frequencies, with only the Raman area that is scattered within about 15 cm⁻¹ of those. Their longitudinal and oblique waves scatter at other frequencies, up to 392 cm⁻¹, and are left out of the lines, the total and the shares.", "A separate calculation of its harmonic spectrum, by frozen waves, found no imaginary mode at its own wavevectors."]}, "run_times": {"this_property": ["r²SCAN DFPT Γ-point phonons, permittivity and Born charges with their ground state (16 atoms, 48 k-points, further k-points of its own for the field's response): 1.9 min on 16 vCPUs (AMD EPYC).", "r²SCAN DFPT Raman tensors and χ⁽²⁾ with their ground state (16 atoms, 48 k-points, 245-point k-mesh for the density and further k-points of its own for the field's response): 15 min on 16 vCPUs (Intel Xeon).", "Together these used 4.5 vCPU-hours."]}}